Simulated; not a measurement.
{"formula": "RbAg3ZrSe4", "space_group": "P-43m", "property": "relaxed structure and formation energy", "method": {"name": "r²SCAN+rVV10", "program": "dft"}, "notes": ["A learned potential took the relaxation's first steps, and DFT finished it. No distortion of lower symmetry was looked for, except any that an order of spins or orbitals brings, so the crystal may be unstable against one.", "The hull is built from a list of measured and predicted phases of these elements, in the same method. Most of those were relaxed by a learned potential and then loosely by DFT, which in a few left the potential's cell as it was.", "In our tests the cohesive energies of 22 transition metals missed by 0.4 eV per atom on average, and a compound carries its elements' errors in proportion.", "The formation energy is relative to bcc Rb, fcc Ag, ω-Zr (lower in r²SCAN+rVV10 than its usual form) and trigonal Se.", "Our list of phases has no other structure of this formula, so none was compared.", "r²SCAN+rVV10 puts Cu's and Ag's filled d levels too high, so such a compound's gap is typically 0.6 to 1.1 eV too narrow, and can close."], "values": {"formation_energy_eV_per_atom": -0.787, "energy_above_hull_meV_per_atom": 103, "cohesive_energy_eV_per_atom": 3.8, "band_gap_eV": 1.44, "gap_is_direct": false, "least_direct_gap_eV": 2.09, "density_g_per_cm3": 4.89, "volume_Å3_per_atom": 30.81, "magnetic_order": "none", "dimensions_of_bonding": 3, "is_polar": false, "nearest_neighbours_Å": {"Zr–Se": 2.52, "Ag–Se": 2.74, "Rb–Se": 3.13}, "neighbours": {"Rb": "4 Se at 3.13 Å [RbSe₄ tetrahedron]", "Ag": "4 Se at 2.74 Å and 2 Zr at 3.26 Å [AgSe₄ tetrahedron, angles 97 to 116°]", "Zr": "4 Se at 2.52 Å and 6 Ag at 3.26 Å [ZrSe₄ tetrahedron]", "Se": "1 Zr at 2.52 Å, 3 Ag at 2.74 Å and 1 Rb at 3.13 Å"}, "lowest_mixture_of_other_formulas": [{"formula": "RbAgZrSe3", "space_group": "P2_1/m", "share_of_atoms": 0.667, "formation_energy_eV_per_atom": -1.273, "structure_is_from": "Alexandria"}, {"formula": "Ag2Se", "space_group": "P2_12_12_1", "share_of_atoms": 0.333, "formation_energy_eV_per_atom": -0.125, "structure_is_from": "the Materials Project"}], "energy_above_that_mixture_meV_per_atom": 103}, "structure": {"cell": {"a": 6.521}, "sites": [["Rb", "1a", 0, 0, 0], ["Ag", "3c", 0, 0.5, 0.5], ["Zr", "1b", 0.5, 0.5, 0.5], ["Se", "4e", 0.2769, 0.2769, 0.2769]], "relaxed_in": "r²SCAN+rVV10", "before_relaxation": {"source": "a calculated one from the Open Quantum Materials Database", "space_group": "P-43m", "cell": {"a": 6.54}, "sites": [["Rb", "1a", 0, 0, 0], ["Ag", "3c", 0, 0.5, 0.5], ["Zr", "1b", 0.5, 0.5, 0.5], ["Se", "4e", 0.2758, 0.2758, 0.2758]]}}, "notes_on_the_results": {"notes": ["Through its 4 Se, Ag shares edges with 2 Zr, and corners with 8 Ag (Ag–Se–Ag 115°). Through its 4 Se, Zr shares edges with 6 Ag. That count leaves out Rb.", "No moments survive from a start with parallel spins.", "The band gap is indirect, from R to Γ. The least direct gap lies at Γ."], "on_the_method": {"known_error": "On compounds with a large volume per atom in our tests, it missed measured formation enthalpies by 0.06 eV per atom and volumes by 1.7% on average. Its competing phases and elements may have used any of our builds. Put on one zero, their energies agreed within 0.13 meV per atom in nine of ten, but about one magnetic run in fifty ended in another state."}}, "run_times": {"relaxation_and_ground_state": ["The learned potential PET-MAD, first guess at the structure, which DFT may not use (9 atoms): 11 s on 4 vCPUs (AMD EPYC).", "r²SCAN+rVV10 single point, 2 runs (9 atoms): 11 s (128 k-points) and 15 s (32 k-points, spin-polarised) on 4 vCPUs (Intel Xeon).", "r²SCAN+rVV10 relaxation (9 atoms, 32 k-points, 5 steps): 8 s on 4 vCPUs (AMD EPYC).", "r²SCAN+rVV10 single point with band energies, 2 runs (9 atoms, 32 k-points): 9 s (bands at 19 k-points) and 12 s (bands at 4 k-points) on 4 vCPUs.", "Together these used 4.4 vCPU-minutes."]}}